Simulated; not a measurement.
{"formula": "Ca2Ni4SnAs3", "space_group": "P-4m2", "property": "Mössbauer parameters", "of": {"nucleus": "119Sn"}, "method": {"name": "r²SCAN", "program": "dft", "known_error": "In our tests its isomer shifts missed 27 measured ones by 0.12 mm/s on average, and its splittings were typically a quarter off, and too large for tin(II)."}, "notes": ["The parameters are for atoms at rest. Velocities are for the γ ray of 23.87 keV. The splitting has the sign of eQVzz, for the excited level's tabulated quadrupole moment Q of −132 mb (Stone, IAEA, INDC(NDS)-0833, 2021).", "The isomer shift is against CaSnO₃ or SnO₂, from the density at the nucleus by a straight line that is fitted to the measured shifts of 27 sites. How well it ranks similar crystals hasn't been tested.", "Spin–orbit coupling is left out, which can move the gradients at and beside Sn. In our tests it moved some heavy elements' by next to nothing, and Bi's in Bi₂Se₃ by over half."], "structure": {"cell": {"a": 4.131, "c": 9.912}, "sites": [["Ca", "2g", 0, 0.5, 0.2349], ["Ni", "1a", 0, 0, 0], ["Ni", "1b", 0.5, 0.5, 0], ["Ni", "2g", 0, 0.5, 0.6402], ["Sn", "1c", 0.5, 0.5, 0.5], ["As", "1d", 0, 0, 0.5], ["As", "2g", 0, 0.5, 0.8751]], "relaxed_in": "r²SCAN", "starting_structure": "a calculated one from the Alexandria database"}, "values": {"sites": {"Sn": {"isomer_shift_mm_per_s": 1.88, "quadrupole_splitting_mm_per_s": 1.76, "Vzz_1e21_V_per_m2": -21.2, "asymmetry": 0, "Vzz_axis": "along c"}}}, "ground_state": {"method": "r²SCAN", "program": "dft", "energy_above_hull_meV_per_atom": 59, "magnetic_order": "none"}, "notes_on_the_results": {"notes": ["By Löwdin's projections, Sn's valence shell holds 1.44 s and 2.86 p electrons, of which the p orbital along the axis of Vzz holds 1.19 electrons, and the two across it 0.83 each on average. These counts move charge from anions to cations, so they compare only between sites with like neighbours, and to about 0.03 electron. In our tests such counts followed large changes of a gradient, but not always those of about 10%. In a few test crystals an s electron was worth about +3.6 mm/s of shift, and a p electron −0.4."]}, "run_times": {"this_property": ["r²SCAN single point with electric field gradients, 2 runs (10 atoms): 23 s (1,152 k-points) and 33 s (2,352 k-points) on 16 vCPUs (AMD EPYC).", "r²SCAN single point (10 atoms, 576 k-points): 65 s on 4 vCPUs (AMD EPYC).", "Together these used 19 vCPU-minutes."]}}